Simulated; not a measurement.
{"formula": "PdCu2Au2Zn2", "space_group": "C2/m", "property": "Mössbauer parameters", "of": {"nucleus": "197Au"}, "method": {"name": "r²SCAN", "program": "dft", "known_error": "Those of linear gold(I) were 11 to 38% too small, and those of square-planar gold(III) up to 1.9 mm/s off, most of all where the measured one is near zero."}, "notes": ["Spin–orbit coupling is left out, which can move the gradients at and beside Au. In our tests it moved some heavy elements' by next to nothing, and Bi's in Bi₂Se₃ by over half.", "Where the asymmetry is near 1, the signs and Vzz's axis say little."], "structure": {"cell": {"a": 8.615, "b": 3.695, "c": 6.383, "beta": 97.49}, "sites": [["Pd", "2a", 0, 0, 0], ["Cu", "4i", 0.4198, 0, 0.2705], ["Au", "4i", 0.1373, 0, 0.4181], ["Zn", "4i", 0.2877, 0, 0.8592]], "relaxed_in": "r²SCAN", "starting_structure": "a calculated one from the Alexandria database"}, "values": {"sites": {"Au": {"isomer_shift_mm_per_s": null, "quadrupole_splitting_mm_per_s": 0.98, "Vzz_1e21_V_per_m2": 8.03, "asymmetry": 0.98}}}, "ground_state": {"method": "r²SCAN", "program": "dft", "energy_above_hull_meV_per_atom": 59, "magnetic_order": "none"}, "notes_on_the_results": {"notes": ["The parameters are for atoms at rest. Velocities are for the γ ray of 77.3 keV. The splitting has the sign of eQVzz, for the ground level's tabulated quadrupole moment Q of +547 mb (Stone, IAEA, INDC(NDS)-0833, 2021).", "At Au the isomer shift comes out as +1.85 mm/s.", "At Au the asymmetry is so near 1 that the quadrupole splitting and Vzz have no sign.", "By Löwdin's projections in the DFT code, Au's d orbitals hold 9.77 electrons, and dxy + dx²−y² − (dxz + dyz)/2 − dz² is −0.01, with z along the axis of Vzz. These counts move charge from anions to cations, so they compare only between sites with like neighbours, and to about 0.03 electron. A positive imbalance makes Vzz more positive, but uneven p orbitals, which aren't counted, often outweigh it.", "The isomer shift is against a source in Pt, from the density at the nucleus by a straight line that is fitted to the measured shifts of 12 sites. It misses those by nearly a fifth of their range, so the shift isn't given as a value."]}, "run_times": {"this_property": ["r²SCAN single point with electric field gradients (7 atoms, 4,032 k-points): 33 s on 16 vCPUs (Intel Xeon).", "r²SCAN single point with electric field gradients on a coarser k-mesh as a check (7 atoms, 1,920 k-points): 1.8 min on 4 vCPUs (Intel Xeon).", "r²SCAN single point (7 atoms, 960 k-points): 16 s on 16 vCPUs (AMD EPYC).", "Together these used 20 vCPU-minutes."]}}